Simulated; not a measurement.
{"formula": "Sc4AuInC2", "space_group": "P-6m2", "property": "Mössbauer parameters", "of": {"nucleus": "197Au"}, "method": {"name": "r²SCAN", "program": "dft", "known_error": "Those of linear gold(I) were 11 to 38% too small, and those of square-planar gold(III) up to 1.9 mm/s off, most of all where the measured one is near zero. These runs use the DFT code's usual PAW data, as the ground state did."}, "notes": ["The hyperfine field rests on the calculated magnetic order, leaves out its orbital and dipolar parts, which can be as large, and isn't given as a value. It has hardly been tested at this nucleus, and may be several times off.", "Spin–orbit coupling is left out, which can move the gradients at and beside Au and In. In our tests it moved some heavy elements' by next to nothing, and Bi's in Bi₂Se₃ by over half.", "The gradients are those of the magnetic state, whose order, uneven filling of the orbitals or slight distortion can give a site a gradient or an asymmetry that the structure's symmetry forbids.", "The line was fitted to shifts from −1.47 to +2.45 mm/s, so one outside that range may be further off."], "caution": "The crystal's structure or ground state is in some doubt; see the notes after the results.", "values": {"sites": {"Au": {"isomer_shift_mm_per_s": null, "quadrupole_splitting_mm_per_s": 0.59, "Vzz_1e21_V_per_m2": 5.55, "asymmetry": 0, "Vzz_axis": "along c", "contact_hyperfine_field_T": null}}}, "structure": {"cell": {"a": 3.375, "c": 14.304}, "sites": [["Sc", "2g", 0, 0, 0.3213], ["Sc", "2h", "1/3", "2/3", 0.1517], ["Au", "1a", 0, 0, 0], ["In", "1d", "1/3", "2/3", 0.5], ["C", "2i", "2/3", "1/3", 0.2346]], "relaxed_in": "r²SCAN", "starting_structure": "a calculated one from the Open Quantum Materials Database"}, "ground_state": {"method": "r²SCAN", "program": "dft", "energy_above_hull_meV_per_atom": 61, "magnetic_order": "ferromagnetic", "kind_of_order_is_decided_in_this_method": false}, "notes_on_the_results": {"notes": ["The parameters are for atoms at rest. Velocities are for the γ ray of 77.3 keV. The splitting has the sign of eQVzz, for the ground level's tabulated quadrupole moment Q of +547 mb (Stone, IAEA, INDC(NDS)-0833, 2021).", "At Au the isomer shift comes out as +7.42 mm/s.", "At Au the calculation gives a contact hyperfine field of −24.7 T, counted as positive along the crystal's net spin moment.", "By Löwdin's projections in the DFT code, Au's d orbitals hold 9.70 electrons, and dxy + dx²−y² − (dxz + dyz)/2 − dz² is +0.05, with z along the axis of Vzz. These counts move charge from anions to cations, so they compare only between sites with like neighbours, and to about 0.03 electron. A positive imbalance makes Vzz more positive, but uneven p orbitals, which aren't counted, often outweigh it.", "The isomer shift is against a source in Pt, from the density at the nucleus by a straight line that is fitted to the measured shifts of 12 sites. It misses those by nearly a fifth of their range, so the shift isn't given as a value.", "The remaining notes are on the crystal's structure and ground state.", "The magnetic order is undecided, since a rougher run with opposed spins, which are slight within the atomic spheres, ended near or below parallel spins and wasn't followed up. DFT often gives a metal weak moments that the real one lacks, so this one's may not be real."]}, "run_times": {"this_property": ["r²SCAN single point with electric field gradients (8 atoms, 3,456 k-points, spin-polarised): 2.0 min on 4 vCPUs (Intel Xeon).", "r²SCAN single point with electric field gradients on a coarser k-mesh as a check (8 atoms, 1,805 k-points, spin-polarised): 1.9 min on 4 vCPUs (Intel Xeon).", "r²SCAN single point (8 atoms, 900 k-points, spin-polarised): 1.7 min on 4 vCPUs (AMD EPYC).", "Together these used 22 vCPU-minutes."]}}